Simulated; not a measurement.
{"formula": "Si3N4", "space_group": "P6_3/m", "property": "point defect", "of": {"defect": "Ge on Si's site"}, "method": {"name": "r²SCAN supercell at one k-point, searched from several starting structures in PBEsol, corrected for its size, and set against HSE06's band edges, with the energies of the states that are stable or nearly so from a larger supercell of 168 atoms", "program": "VASP 6.6.1, with our DFT code for the band edges and the permittivity, and pydefect 0.10.1 for the correction", "known_error": "This sort of defect wasn't checked systematically, but donors' levels deeper than 0.1 eV were 0.4 eV from measured ones on average, and anion vacancies' 0.6 eV; formation energies were 0.5 eV off for Schottky and Frenkel pairs, nearly all in halides, and a like calculation of neutral oxygen vacancies was 0.8 eV off; those tests had no larger supercell."}, "notes": ["An electron that might trap itself beside it wasn't sought. Only the nearest neighbours are listed, so longer bonds may be left out. HSE06 often makes so wide a gap too narrow, by a few tenths of an eV or, in the widest, by over 2 eV, so levels may lie further from one edge or both than is given, and one just inside the true gap may be missed. The edges' error also passes into the formation energies of charged states, and of those with a shallow or localised carrier.", "The remaining notes are on the crystal's structure and ground state.", "The gap in r²SCAN is typically 20 to 30% too narrow, by our tests."], "caution": "Some of these results are doubtful; see the notes after them.", "values": {"host_band_gap_eV": 5.77, "stable_charges": [0, -2], "transition_levels": [{"charges": "0/-2", "above_valence_band_eV": 4.67, "below_conduction_band_eV": 1.1}], "formation_energy_with_fermi_level_at_valence_band_top_eV": {"0": 1.2, "-1": 6.75, "-2": 10.54}, "formation_energy_with_fermi_level_in_mid_gap_eV": 1.2, "growth_for_these_energies": {"favours_the_defect": "most", "chemical_potentials_from_elements_at_0_K_eV": {"Ge": 0.0, "Si": -1.62}, "in_equilibrium_with": ["elemental Ge", "N₂ gas at 1000 K and 1 bar"]}}, "structure": {"cell": {"a": 7.606, "c": 2.906}, "sites": [["Si", "6h", 0.1755, 0.4061, 0.25], ["N", "2c", "1/3", "2/3", 0.25], ["N", "6h", 0.3303, 0.2991, 0.25]], "relaxed_in": "r²SCAN", "starting_structure": "a measured one from the Crystallography Open Database"}, "ground_state": {"method": "r²SCAN", "program": "our DFT code", "energy_above_hull_meV_per_atom": 0, "magnetic_order": "none"}, "notes_on_the_results": {"notes": ["Charges from +2 to −2 were calculated, in a supercell of 84 atoms whose images lie 9.6 Å apart. There, at one mean-value k-point, away from Γ, VASP relaxed 26 defect structures with PBEsol, and then, with r²SCAN, the best at each charge that the defect held. A relaxation stops, often at its first step in the second functional, once it is predicted to gain under 4 meV more in the first or 8 meV in the second, and that gain is counted. One that runs out of steps may have up to 50 meV left. The size correction (after Kumagai and Oba) uses a static permittivity of 7.7.", "Aligned by the mean electrostatic potential, HSE06's valence-band top lies 0.68 eV below r²SCAN's, and its conduction-band bottom 0.11 eV above r²SCAN's, whose gap is 4.98 eV with the supercell's settings. Unless it is said below, a deep level stays put while those edges move, so its depth changes by that edge's shift.", "With r²SCAN, VASP also relaxed the states that are stable or nearly so in a larger supercell, of 168 atoms whose images lie 13.2 Å apart, and corrected them likewise. That changed their energies by 0.00 eV at 0, −0.03 eV at −1 and +0.04 eV at −2. The results include those changes, while the structures and any other state's energy are the first cell's. Counting from the valence-band top, the first cell alone gave (0/−2) at 4.65 eV.", "The level (0/−2) takes more than one electron at once (negative U), and there the charge −1 lies 0.88 eV higher.", "At a charge of 0, it has 4 N at 1.83 Å, where Si had 4 N at 1.73 Å. At a charge of −2, it has 3 N at 1.95 to 2.00 Å, where Si had 4 N at 1.73 Å (of which 1 N is now 3.45 Å away), and lies 1.6 Å off the site.", "With the Fermi level at the valence-band top, the formation energy is 4.98 eV at a charge of +2 and 6.10 eV at +1. By these runs those charges are never stable, and in a larger cell the defect may not keep them.", "N₂ is taken as no richer than at 1000 K and 1 bar, and all else is at 0 K. With the Fermi level less than 0.50 eV below the conduction-band bottom its energy is below zero, so it would form until it had pushed the Fermi level back.", "The functionals r²SCAN, HSE06 and DD-RSH-CAM agree that this defect can turn negative (an acceptor level), and that it is stable at a charge of 0 and −2. A level counts here however deep it is, and needn't dope the crystal. The one level that can be compared is (0/−2): r²SCAN, HSE06 and DD-RSH-CAM put it 81%, 82% and 81% of the way up their gaps, and differ by 1% of the gap. These results aren't independent: each hybrid starts from r²SCAN's structures and spins and tries no other charge, and r²SCAN takes HSE06's band edges.", "Across a series of dopants on Si's site in this crystal, r²SCAN, HSE06 and DD-RSH-CAM mostly agree on the trend of the levels that all three give as values. Among 17 dopants, 121 pairs of those levels have the same charges and lie at least 5% of the gap apart in some functional, and all three put 120 of these pairs in the same order. That leaves out any level that one of them doesn't settle, on which they may agree less. On whether a dopant can turn positive, negative, both or neither anywhere in the gap, they agree for 11 of the 12 whose stable charges all three give."]}, "run_times": {"this_property": ["Our DFT code, r²SCAN single point (14 atoms, 72 k-points): 5 s on 4 vCPUs (AMD EPYC).", "Our DFT code, HSE06 single point with band energies (14 atoms, 63 k-points, bands at 6 k-points): 34 s on 16 vCPUs (AMD EPYC).", "Our DFT code, r²SCAN single point with band energies (14 atoms, 160 k-points, bands at 4 k-points): 6 s on 4 vCPUs (AMD EPYC).", "Our DFT code, r²SCAN DFPT Γ-point phonons, permittivity and Born charges with their ground state (14 atoms, 72 k-points, further k-points of its own for the field's response): 18 s on 16 vCPUs (AMD EPYC).", "pydefect, finite-size charge corrections, 31 runs: 2 to 5 s each on 4 vCPUs (AMD EPYC), summing to 90 s.", "Its runs, timed or not, include those on the perfect crystal, and any on an element, but not those behind its hull of competing phases."]}}